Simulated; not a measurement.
{"formula": "Rb3SnF7", "space_group": "Cm", "property": "band gap", "method": {"name": "HSE06, without phonons or spin–orbit coupling, but for the values that name the coupling", "program": "dft"}, "notes": ["The change that spin–orbit coupling makes to the gap is from HSE06 made self-consistent with it.", "Coordinates of k are in the reciprocal axes of the conventional cell."], "structure": {"cell": {"a": 9.054, "b": 8.607, "c": 6.851, "beta": 128.29}, "sites": [["Rb", "2a", 0, 0, 0], ["Rb", "4b", 0.0081, 0.2621, 0.563], ["Sn", "2a", 0.5461, 0, 0.1133], ["F", "2a", 0.3787, 0, 0.2102], ["F", "2a", 0.7087, 0, 1.0104], ["F", "2a", 0.7967, 0, 0.4855], ["F", "4b", 0.1121, 0.2752, 0.2459], ["F", "4b", 0.3673, 0.1443, 0.8173]], "relaxed_in": "r²SCAN", "starting_structure": "a calculated one from the Alexandria database"}, "values": {"band_gap_eV": 6.51, "gap_type": "indirect", "valence_top_at": "zone-boundary point k = (0, 1, 0)", "conduction_bottom_at": "Γ", "least_direct_gap_eV": 6.62, "least_direct_gap_at": "Γ", "band_gap_with_spin_orbit_eV": 6.51, "least_direct_gap_with_spin_orbit_eV": 6.62}, "ground_state": {"method": "r²SCAN", "program": "dft", "energy_above_hull_meV_per_atom": 48, "band_gap_eV": 5.12, "band_gap_with_spin_orbit_eV": 5.12, "magnetic_order": "none"}, "notes_on_the_results": {"notes": ["The remaining notes are on the crystal's structure and ground state.", "Another structure of this formula, one built by analogy in space group P4/mbm, lies 32 meV per atom below the crystal."], "on_the_method": {"known_error": "In our tests on 19 halides to which it gave over 6 eV, HSE06 was 2 eV narrower than the measured gap on average."}}, "run_times": {"this_property": ["HSE06 single point with band energies (11 atoms, 3×3×3 k-mesh, bands at 5 k-points): 21 s on 16 vCPUs (Intel Xeon).", "HSE06 single point (11 atoms, 16 k-points): 10 s on 16 vCPUs (Intel Xeon).", "HSE06+SOC single point (11 atoms, 16 k-points): 40 s on 16 vCPUs (Intel Xeon).", "Together these used 19 vCPU-minutes."]}}